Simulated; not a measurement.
{"formula": "Pu2Ni17", "space_group": "P6_3/mmc", "property": "orbital make-up of the electronic states", "method": {"name": "r²SCAN, with Löwdin's projections of the states", "program": "our DFT code", "known_error": "In our tests on 61 crystals, our DFT code and VASP agreed within 0.05 eV on a centre and 1 point on a share nine times in ten, but another choice of orbitals often changes a share by 10 to 60% of itself, and typically moves a centre by 0.1 eV, or by 0.3 for an early metal's d and 0.7 for a metal's p."}, "notes": ["Our DFT code projects the states on free atoms' orbitals, made orthogonal by Löwdin's method, and our own script averages over energy, so counts and shares are approximate.", "A shell's centre is the mean energy of the middle 80% of its filled states, over all its element's atoms, and its marks are the means around their 10% and 90% points. Its count includes its share of the bonds, so a formally empty shell has one too.", "Energies are from the Fermi level, and states are counted down to −12 eV, or −17 for Pu 6d. A shell may have gaps between its marks, so its centre is a mean and needn't be a level. Weight in a distant band can pull a mark far out, and the centre too.", "In reality the 5f states of Pu are much changed by spin–orbit coupling and by correlation, which are left out, so their figures are only a rough guide.", "Densities of states are of both spins, and are converged to about 5%, except beside narrow peaks and in dips. Those at the Fermi level are averaged over about 0.1 eV, so beside a steep edge they take in its tail.", "The rest of the states lies in shells that aren't named, such as most elements' outer s, or in no orbital, as between the atoms. Most metals' empty p shells aren't projected on, so their neighbours' counts and shares take in part of that weight.", "The d shell of Pu is wide enough to take in part of the neighbours' states, so its weight in the filled states and at the Fermi level can be too high.", "The remaining notes are on the crystal's structure and ground state.", "A partly filled 5f shell has several states in r²SCAN, and a calculation can end in one that is up to 0.1 eV per atom above the lowest, with another gap and another ranking of the magnetic orders. In our tests, r²SCAN's volumes for metals with moments on plutonium ran from 6% too small to 10% too large.", "The ground state's moments on plutonium are the spins alone, without the orbital moments that spin–orbit coupling brings. The real moments on plutonium, and their order, may be quite different, and in many such metals they vanish.", "DFT can miss strong correlation in the 5f bands of plutonium, so the real states at the Fermi level may be quite different.", "r²SCAN can give a metal moments that are too large, or that the real one lacks, and can choose the wrong order."], "values": {"filled_shells": {"Pu 6d": {"electrons_per_atom": 3.0, "centre_eV": -3.32, "lower_mark_eV": -5.8, "upper_mark_eV": -1.1}, "Pu 5f": {"electrons_per_atom": 5.3, "centre_eV": -1.13, "lower_mark_eV": -2.6, "upper_mark_eV": -0.2}, "Ni 3d": {"electrons_per_atom": 8.8, "centre_eV": -2.17, "lower_mark_eV": -4.0, "upper_mark_eV": -0.6}}, "states_at_the_fermi_level_per_eV_per_atom": 1.36, "mean_states_per_eV_per_atom_in_ranges_from_the_fermi_level": {"−1.5 to 0 eV": 2.19, "−0.3 to 0 eV": 1.53, "0 to 0.3 eV": 1.31, "0 to 1.5 eV": 0.72}, "shares_at_the_fermi_level_percent": {"Ni 3d": 71, "Pu 5f": 20, "Pu 6d": 2, "the rest": 7}, "states_at_the_fermi_level_per_eV_per_atom_of_its_element": {"Pu 6d": 0.27, "Pu 5f": 2.57, "Ni 3d": 1.08}}, "structure": {"cell": {"a": 8.237, "c": 7.948}, "sites": [["Pu", "2b", 0, 0, 0.25], ["Pu", "2c", "1/3", "2/3", 0.25], ["Ni", "4f", "1/3", "2/3", 0.6029], ["Ni", "6g", 0.5, 0, 0], ["Ni", "12j", 0.3698, 0.0425, 0.25], ["Ni", "12k", 0.1658, 0.3316, 0.0199]], "relaxed_in": "r²SCAN", "starting_structure": "a calculated one from the Materials Project"}, "ground_state": {"method": "r²SCAN", "program": "our DFT code", "energy_above_hull_meV_per_atom": 32, "magnetic_order": "ferrimagnetic"}, "notes_on_the_results": {"notes": ["Within 1.5 eV of the Fermi level the density of states, per eV and atom and averaged over about 0.1 eV, is highest (3.18) at −1.25 eV. Within 1.5 eV of the Fermi level it is lowest (0.37) at +1.10 eV."]}, "run_times": {"this_property": ["Our DFT code, r²SCAN single point with density of states (38 atoms, 5×5×5 k-mesh, 9×9×9 k-mesh for the density of states, spin-polarised): 8.2 min on 16 vCPUs (Intel Xeon)."]}}